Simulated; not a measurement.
{"formula": "RhPdPt14", "space_group": "Amm2", "property": "Bader charges", "method": {"name": "r²SCAN, with Bader's analysis of the density", "program": "our DFT code", "known_error": "In our tests on over 100 crystals, our DFT code's and VASP's mean charges of an element differed by 0.01 e in the median, and by about 0.3 e at most, in perchlorates, where our DFT code's match a calculation with all the electrons."}, "notes": ["Sites are numbered by element in the order of the structure's list, and are given only where an element's atoms differ by 0.05 e or more.", "A Bader charge is not an oxidation state: in a salt it's usually smaller, and in an alloy it also counts how the atoms share the space.", "Our own script averages the atoms' charges, and gives any maximum of the density on a bond between two like atoms of a non-metal or metalloid to those atoms.", "Electrons between the atoms, as in an electride, count as an atom's unless the density has a maximum there.", "The values leave out spin–orbit coupling.", "The remaining notes are on the crystal's structure and ground state.", "The magnetic orders were compared without spin–orbit coupling, which is strong on Rh, and can change which is lowest.", "r²SCAN can give a metal moments that are too large, or that the real one lacks, and can choose the wrong order."], "structure": {"cell": {"a": 9.218, "b": 5.527, "c": 9.585}, "sites": [["Rh", "2a", 0, 0, 0], ["Pd", "2a", 0, 0, 0.4995], ["Pt", "2b", 0.5, 0, 0.1668], ["Pt", "2b", 0.5, 0, 0.6671], ["Pt", "4c", 0.2461, 0, 0.8343], ["Pt", "4c", 0.2494, 0, 0.3337], ["Pt", "4d", 0, 0.2499, 0.2494], ["Pt", "4e", 0.5, 0.2498, 0.917], ["Pt", "8f", 0.2472, 0.2492, 0.0834]], "relaxed_in": "r²SCAN", "starting_structure": "a calculated one from the Alexandria database"}, "values": {"mean_charges_e": {"Rh": 0.3, "Pd": 0.15, "Pt": -0.03}, "charges_of_unlike_sites_e": {"Pt1": 0.0, "Pt2": -0.03, "Pt3": -0.02, "Pt4": -0.01, "Pt5": -0.08, "Pt6": -0.01, "Pt7": -0.04}, "mean_basin_volumes_Å3": {"Rh": 13.7, "Pd": 13.7, "Pt": 15.5}}, "ground_state": {"method": "r²SCAN", "program": "our DFT code", "energy_above_hull_meV_per_atom": 41, "magnetic_order": "ferromagnetic"}, "run_times": {"this_property": ["Our DFT code, r²SCAN single point with Bader charges (16 atoms, 960 k-points, spin-polarised): 6.3 min on 16 vCPUs (Intel Xeon)."]}}